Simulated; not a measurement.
{"formula": "Y2Pd3Al5", "space_group": "Cmc2_1", "property": "Bader charges", "method": {"name": "r²SCAN, with Bader's analysis of the density", "program": "our DFT code", "known_error": "In our tests on over 100 crystals, our DFT code's and VASP's mean charges of an element differed by 0.01 e in the median, and by about 0.3 e at most, in perchlorates, where our DFT code's match a calculation with all the electrons."}, "notes": ["Sites are numbered by element in the order of the structure's list, and are given only where an element's atoms differ by 0.05 e or more.", "A Bader charge is not an oxidation state: in a salt it's usually smaller, and in an alloy it also counts how the atoms share the space.", "Our own script averages the atoms' charges, and gives any maximum of the density on a bond between two like atoms of a non-metal or metalloid to those atoms.", "Electrons between the atoms, as in an electride, count as an atom's unless the density has a maximum there."], "structure": {"cell": {"a": 4.324, "b": 25.05, "c": 6.688}, "sites": [["Y", "4a", 0, 0.0183, 0], ["Y", "4a", 0, 0.3254, 0.0356], ["Pd", "4a", 0, 0.108, 0.7442], ["Pd", "4a", 0, 0.2729, 0.5523], ["Pd", "4a", 0, 0.4489, 0.7846], ["Al", "4a", 0, 0.1016, 0.3516], ["Al", "4a", 0, 0.2069, 0.8493], ["Al", "4a", 0, 0.2112, 0.2489], ["Al", "4a", 0, 0.373, 0.5098], ["Al", "4a", 0, 0.4452, 0.1766]], "relaxed_in": "r²SCAN", "starting_structure": "a calculated one from the Alexandria database"}, "values": {"mean_charges_e": {"Y": 1.63, "Pd": -2.86, "Al": 1.06}, "charges_of_unlike_sites_e": {"Y1": 1.65, "Y2": 1.6, "Pd1": -2.6, "Pd2": -3.31, "Pd3": -2.66, "Al1": 0.82, "Al2": 1.38, "Al3": 0.95, "Al4": 1.21, "Al5": 0.97}, "mean_basin_volumes_Å3": {"Y": 15.3, "Pd": 30.2, "Al": 12.0}}, "ground_state": {"method": "r²SCAN", "program": "our DFT code", "energy_above_hull_meV_per_atom": 60, "magnetic_order": "none"}, "notes_on_the_results": {"notes": ["The remaining notes are on the crystal's structure and ground state.", "Another structure of this formula, one from Alexandria in space group Ibam, lies 17 meV per atom below the crystal."]}, "run_times": {"this_property": ["Our DFT code, r²SCAN single point with Bader charges (20 atoms, 336 k-points): 16 s on 16 vCPUs (AMD EPYC)."]}}